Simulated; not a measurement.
{"formula": "V5W2Mo4", "space_group": "C2/m", "property": "electric field gradients and quadrupole couplings", "method": {"name": "r²SCAN", "program": "dft", "known_error": "In our tests on 74 crystals, 83 quadrupole couplings of various elements lay typically 10% from the measured ones, and within 25% four times in five, though small ones can be far off."}, "notes": ["Spin–orbit coupling is left out, which can move the gradients at and beside W. In our tests it moved some heavy elements' by next to nothing, and Bi's in Bi₂Se₃ by over half."], "caution": "Some of these results are doubtful; see the notes after them.", "values": {"sites": null}, "structure": {"cell": {"a": 15.712, "b": 3.081, "c": 6.852, "beta": 105.03}, "sites": [["V", "2a", 0, 0, 0], ["V", "4i", 0.1801, 0, 0.9101], ["V", "4i", 0.4549, 0, 0.274], ["W", "4i", 0.274, 0, 0.3581], ["Mo", "4i", 0.0888, 0, 0.4527], ["Mo", "4i", 0.3656, 0, 0.8262]], "relaxed_in": "r²SCAN", "starting_structure": "a calculated one from the Alexandria database"}, "ground_state": {"method": "r²SCAN", "program": "dft", "energy_above_hull_meV_per_atom": 27, "magnetic_order": "none"}, "notes_on_the_results": {"notes": ["The gradients are for atoms at rest. Vzz is the tensor's principal value of largest size, in 10²¹ V/m², and η its asymmetry. C_Q is the size of eQVzz/h, for ⁵¹V, which has spin 7/2 and Q = −52 mb (Stone, IAEA, INDC(NDS)-0833, 2021). A site's number counts its element's sites in the structure's order. None is given as a value, since a gradient at V didn't settle.", "The gradient at V1 didn't settle, since its Vzz of about −0.24 changes by 0.08 on a coarser mesh of k-points.", "At V2, Vzz = +0.72 at 88° to its shortest bond (to Mo) and η = 0.92, so ⁵¹V has C_Q = 0.904 MHz and its highest NQR line at 0.176 MHz. A coarser mesh of k-points changes it by 6%.", "At V3, Vzz = −0.28 at 69° to its shortest bond (to Mo) and η = 0.21, so ⁵¹V has C_Q = 0.349 MHz and its highest NQR line at 0.074 MHz. A coarser mesh of k-points changes it by 21%.", "By Löwdin's projections, V2's d orbitals hold 3.95 electrons, and dxy + dx²−y² − (dxz + dyz)/2 − dz² is +0.01, with z along the axis of Vzz; V3's d orbitals hold 3.92 electrons, and dxy + dx²−y² − (dxz + dyz)/2 − dz² is 0.00, with z along the axis of Vzz. These counts move charge from anions to cations, so they compare only between sites with like neighbours, and to about 0.03 electron. A positive imbalance makes Vzz more positive, but uneven p orbitals, which aren't counted, often outweigh it.", "Vzz at other sites: W −1.05, Mo1 −0.84, Mo2 +1.12 (with η = 0.82, so of unsure sign). Vzz at W is unsure, since it changes much with the k-points.", "At another element's site that isn't called unsure, a coarser mesh of k-points may change the gradient by up to a quarter, or by 0.04 × 10²¹ V/m² where it is small."]}, "run_times": {"this_property": ["r²SCAN single point with electric field gradients, 2 runs (11 atoms): 16 s (648 k-points) and 33 s (1,470 k-points) on 16 vCPUs (AMD EPYC).", "r²SCAN single point (11 atoms, 648 k-points): 21 s on 16 vCPUs (AMD EPYC).", "Together these used 19 vCPU-minutes."]}}